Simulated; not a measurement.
{"formula": "K3Os(SO2)(CN)4·H2O", "space_group": "P-1", "property": "electric field gradients and quadrupole couplings", "method": {"name": "r²SCAN+rVV10", "program": "dft", "known_error": "These runs use's own PAW data, which differ from the ground state's."}, "notes": ["The gradients are for atoms at rest. Vzz is the tensor's principal value of largest size. A coupling is the size of eQVzz/h, for the isotope's tabulated quadrupole moment Q (Stone, IAEA, INDC(NDS)-0833, 2021). A site's number counts its element's sites in the structure's order.", "Spin–orbit coupling is left out, which can move the gradients at and beside Os. In our tests it moved some heavy elements' by next to nothing, and Bi's in Bi₂Se₃ by over half.", "We haven't compared a gradient at Os with measurement, so the known error doesn't cover it.", "Our tests had no ²H, and no ¹⁴N in a molecule. Where water or a CH₃, NH₃ or NH₄ group turns, a measured coupling is an average, and can be far smaller.", "The remaining notes are on the crystal's structure and ground state.", "The gap in r²SCAN+rVV10 is typically 20 to 30% too narrow, by our tests."], "caution": "Some of these results are doubtful; see the notes after them.", "structure": {"cell": {"a": 7.863, "b": 8.732, "c": 8.913, "alpha": 84.56, "beta": 64.25, "gamma": 82.69}, "sites": [["K", "2i", -0.0001, 0.2478, 0.0831], ["K", "2i", 0.2213, 0.3813, 0.5702], ["K", "2i", 0.239, 0.8551, 0.4392], ["Os", "2i", 0.4932, 0.3411, 0.0587], ["C", "2i", 0.2888, 0.2208, 0.2342], ["C", "2i", 0.3195, 0.8476, 0.0013], ["C", "2i", 0.4159, 0.6301, 0.7637], ["C", "2i", 0.4146, 0.2834, 0.885], ["O", "2i", 0.081, 0.5349, 0.1237], ["O", "2i", 0.1706, 0.0439, 0.6894], ["O", "2i", 0.1898, 0.5912, 0.3275], ["N", "2i", 0.1576, 0.1656, 0.3378], ["N", "2i", 0.1956, 0.9459, 0.0443], ["N", "2i", 0.3602, 0.6337, 0.6611], ["N", "2i", 0.3749, 0.237, 0.7868], ["H", "2i", 0.0424, 0.0517, 0.7794], ["H", "2i", 0.2488, 0.0811, 0.7355], ["S", "2i", 0.2511, 0.5435, 0.1542]], "relaxed_in": "r²SCAN+rVV10", "starting_structure": "a measured one from the Crystallography Open Database"}, "values": {"sites": {"K1": {"Vzz_1e21_V_per_m2": -1.67, "asymmetry": 0.7, "isotope": "39K", "quadrupole_coupling_size_MHz": 2.44, "highest_NQR_line_MHz": 1.31}, "K2": {"Vzz_1e21_V_per_m2": 0.79, "asymmetry": 0.69, "isotope": "39K", "quadrupole_coupling_size_MHz": 1.15, "highest_NQR_line_MHz": 0.621}, "K3": {"Vzz_1e21_V_per_m2": -2.04, "asymmetry": 0.22, "isotope": "39K", "quadrupole_coupling_size_MHz": 2.97, "highest_NQR_line_MHz": 1.5}, "Os": {"Vzz_1e21_V_per_m2": 37.0, "asymmetry": 0.99, "isotope": "189Os", "quadrupole_coupling_size_MHz": 768, "highest_NQR_line_MHz": 443}, "C1": {"Vzz_1e21_V_per_m2": -5.76, "asymmetry": 0.04}, "C2": {"Vzz_1e21_V_per_m2": -5.76, "asymmetry": 0.03}, "C3": {"Vzz_1e21_V_per_m2": -6.25, "asymmetry": 0.01}, "C4": {"Vzz_1e21_V_per_m2": -6.27, "asymmetry": 0.04}, "O1": {"Vzz_1e21_V_per_m2": 12.8, "asymmetry": 0.23, "isotope": "17O", "quadrupole_coupling_size_MHz": 7.91, "highest_NQR_line_MHz": 2.35}, "O2": {"Vzz_1e21_V_per_m2": -13.5, "asymmetry": 0.86, "isotope": "17O", "quadrupole_coupling_size_MHz": 8.35, "highest_NQR_line_MHz": 2.26}, "O3": {"Vzz_1e21_V_per_m2": 13.0, "asymmetry": 0.22, "isotope": "17O", "quadrupole_coupling_size_MHz": 8.04, "highest_NQR_line_MHz": 2.39}, "N1": {"Vzz_1e21_V_per_m2": -7.27, "asymmetry": 0.1, "isotope": "14N", "quadrupole_coupling_size_MHz": 3.59, "highest_NQR_line_MHz": 2.79}, "N2": {"Vzz_1e21_V_per_m2": -7.01, "asymmetry": 0.1, "isotope": "14N", "quadrupole_coupling_size_MHz": 3.46, "highest_NQR_line_MHz": 2.68}, "N3": {"Vzz_1e21_V_per_m2": -7.28, "asymmetry": 0.09, "isotope": "14N", "quadrupole_coupling_size_MHz": 3.6, "highest_NQR_line_MHz": 2.78}, "N4": {"Vzz_1e21_V_per_m2": -6.77, "asymmetry": 0.1, "isotope": "14N", "quadrupole_coupling_size_MHz": 3.35, "highest_NQR_line_MHz": 2.59}, "H1": {"Vzz_1e21_V_per_m2": 3.44, "asymmetry": 0.12, "isotope": "2H", "quadrupole_coupling_size_MHz": 0.238, "highest_NQR_line_MHz": 0.186}, "H2": {"Vzz_1e21_V_per_m2": 3.61, "asymmetry": 0.13, "isotope": "2H", "quadrupole_coupling_size_MHz": 0.249, "highest_NQR_line_MHz": 0.195}, "S": {"Vzz_1e21_V_per_m2": 7.74, "asymmetry": 0.32, "isotope": "33S", "quadrupole_coupling_size_MHz": 13.0, "highest_NQR_line_MHz": 6.61}}}, "ground_state": {"method": "r²SCAN+rVV10", "program": "dft", "energy_above_hull_meV_per_atom": 159, "magnetic_order": "none"}, "notes_on_the_results": {"notes": ["By Löwdin's projections in the DFT code, Os's d orbitals hold 6.88 electrons, and dxy + dx²−y² − (dxz + dyz)/2 − dz² is +0.10, with z along the axis of Vzz. These counts move charge from anions to cations, so they compare only between sites with like neighbours, and to about 0.03 electron. A positive imbalance makes Vzz more positive, but uneven p orbitals, which aren't counted, often outweigh it.", "Where the asymmetry is near 1, Vzz's sign and axis say little."]}, "run_times": {"this_property": ["r²SCAN+rVV10 single point with electric field gradients (36 atoms, 80 k-points): 2.2 min on 4 vCPUs (Intel Xeon).", "r²SCAN+rVV10 single point (36 atoms, 80 k-points): 62 s on 16 vCPUs (AMD EPYC).", "Together these used 25 vCPU-minutes."]}}